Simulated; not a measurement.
{"formula": "BaTi5O11", "space_group": "P2_1/c", "property": "point defect", "of": {"defect": "C on O's site", "site": ["O", "4e", 0.2114, 0.5716, 0.6713]}, "method": {"name": "r²SCAN supercell at one k-point, searched from several starting structures in PBEsol, relaxed in VASP, given its energies by single points in our DFT code, corrected for its size, and set against HSE06's band edges, with VASP's changes of energy in a larger supercell of 272 atoms", "program": "VASP 6.6.1 for the supercells' structures, with our DFT code for their energies, our DFT code for the band edges and the permittivity, and pydefect 0.10.1 for the correction", "known_error": "Twenty-four acceptors' levels were 0.26 eV from measured ones on average, and mostly too deep; formation energies were 0.5 eV off for Schottky and Frenkel pairs, nearly all in halides, and a like calculation of neutral oxygen vacancies was 0.8 eV off; those tests had no larger supercell, with which 21 acceptors' error fell from 0.22 to 0.16 eV. All those tests but the oxygen vacancies' had VASP's energies for the supercells, and not our DFT code's. The cells weren't relaxed again in our DFT code, which would usually change the energies only slightly. A capture's relaxation and emission peak are more sensitive to that."}, "notes": ["The remaining notes are on the crystal's structure and ground state.", "In a wide-gap oxide of Ti, V, Nb, Ta, Mo or W, the gap in r²SCAN is typically 0 to 15% below the measured edge of absorption, by our tests."], "caution": "Some of these results are doubtful; see the notes after them.", "values": {"host_band_gap_eV": 4.29, "stable_charges": [4, -2], "further_charges_may_be_stable": true, "transition_levels": [{"charges": "+4/-2", "above_valence_band_eV": 3.35, "below_conduction_band_eV": 0.94}], "formation_energy_with_fermi_level_at_valence_band_top_eV": {"+4": -9.22, "+2": -2.26, "+1": 1.01, "0": 4.22, "-1": 7.68, "-2": 10.86}, "formation_energy_with_fermi_level_in_mid_gap_eV": null, "growth_for_these_energies": {"favours_the_defect": "most", "chemical_potentials_from_elements_at_0_K_eV": {"C": 0.0, "O": -3.76}, "in_equilibrium_with": ["elemental C", "solid TiO₂ from the Materials Project", "solid Ba₂Ti₉O₂₀ from the Materials Project", "solid Ba₃Ti₂₀O₄₀ from the Materials Project"]}, "capture_of_a_carrier": {"charge_before": -2, "captures": "hole", "zero_phonon_line_eV": 3.18, "relaxation_energy_eV": 0.79, "mean_phonon_energy_meV": 73, "huang_rhys_factor": null, "classical_barrier_to_nonradiative_capture_eV": null, "emission_peak_if_radiative_eV": 2.39, "emission_width_at_300_K_eV": 0.6}}, "structure": {"cell": {"a": 7.545, "b": 14.091, "c": 9.939, "beta": 130.28}, "sites": [["Ba", "4e", 0.0344, 0.0823, 0.2346], ["Ti", "4e", 0.0239, 0.661, 0.6559], ["Ti", "4e", 0.2395, 0.1758, 0.6894], ["Ti", "4e", 0.295, 0.6611, 0.0512], ["Ti", "4e", 0.4764, 0.5095, 0.7314], ["Ti", "4e", 0.4906, 0.1743, 0.07], ["O", "4e", 0.0195, 0.6037, 0.84], ["O", "4e", 0.0123, 0.7477, 0.0063], ["O", "4e", 0.2114, 0.5716, 0.6713], ["O", "4e", 0.2346, 0.2394, 0.8709], ["O", "4e", 0.2474, 0.0871, 0.0254], ["O", "4e", 0.2666, 0.7412, 0.8749], ["O", "4e", 0.2809, 0.0833, 0.5835], ["O", "4e", 0.2991, 0.5909, 0.2281], ["O", "4e", 0.4799, 0.2412, 0.2428], ["O", "4e", 0.4988, 0.0979, 0.9119], ["O", "4e", 0.5063, 0.5745, 0.1065]], "relaxed_in": "r²SCAN", "starting_structure": "a measured one from the Crystallography Open Database"}, "ground_state": {"method": "r²SCAN", "program": "our DFT code", "energy_above_hull_meV_per_atom": 1, "magnetic_order": "none"}, "notes_on_the_results": {"notes": ["Charges from +4 to −2 were calculated, in a supercell of 136 atoms whose images lie 9.9 Å apart. There, at one mean-value k-point, away from Γ, VASP relaxed 160 defect structures with PBEsol, and then, with r²SCAN, the best at each charge that the defect held. A relaxation stops, often at its first step in the second functional, once it is predicted to gain under 4 meV more in the first or 8 meV in the second, and that gain is counted. One that runs out of steps may have up to 50 meV left. The size correction (after Kumagai and Oba) uses a static permittivity of 41 to 60 by axis. Each of three sites of O had its own search through the charges. The numbers here are for the site O3, on which the defect costs least in r²SCAN, to within 0.05 eV, at a charge of +4. Of the eleven sites that O has, only three were calculated.", "Aligned by the mean electrostatic potential, HSE06's valence-band top lies 0.66 eV below r²SCAN's, and its conduction-band bottom 0.51 eV above r²SCAN's, whose gap is 3.12 eV with the supercell's settings. Unless it is said below, a deep level stays put while those edges move, so its depth changes by that edge's shift.", "The formation energies and levels are from single points in our DFT code with r²SCAN, at the same k-point, on the structures that VASP relaxed: the perfect cell's and the defect's at charges of +4, +3, +2, +1, 0, −1 and −2, and also as the trapped electron distorts it. The elements' energies are our DFT code's too, as the chemical potentials are. The structures, the spins, the orbitals that decide which states count, the changes in the larger supercell and the relaxation that follows a capture are VASP's. So are r²SCAN's own gap and band edges above, and the energy by which the perfect crystal traps a carrier, which therefore compares only roughly with the energies here. Any other structure's energy is VASP's, plus the two codes' difference at the nearest of those charges.", "With r²SCAN, VASP also relaxed the states that are stable or nearly so in a larger supercell, of 272 atoms whose images lie 15.3 Å apart, and corrected them likewise. That changed their energies by +0.04 eV at +4, −0.02 eV at +3, −0.03 eV at +3 with the electron trapped, +0.02 eV at +2, 0.00 eV at +1, −0.04 eV at 0, 0.00 eV at −1 and +0.03 eV at −2. The results include those changes, while the structures, the relaxation that follows a capture and any other state's energy are the first cell's. Counting from the valence-band top, the first cell alone gave (+4/−2) at 3.35 eV.", "The level (+4/−2) takes more than one electron at once (negative U), and there the charge +3 lies 0.26 eV higher with its electron self-trapped (and its self-interaction taken out), +2 lies 0.26 eV higher, +1 lies 0.19 eV higher, 0 lies 0.06 eV higher and −1 lies 0.16 eV higher.", "At a charge of −2, it has 2 Ti at 1.83 Å, where O had 2 Ti at 1.82 to 1.89 Å. At a charge of +4, it has 2 O at 1.29 Å, where O had 2 Ti at 1.82 to 1.89 Å (of which 2 Ti are now 2.23 to 3.40 Å away), and lies 2.0 Å off the site.", "At a charge of 0 it or the atoms near it can rearrange, but the best such structure that was found misses being stable by 0.06 eV where it comes nearest: it has 1 O at 1.39 Å and 2 Ti at 1.96 Å, where O had 2 Ti at 1.82 to 1.89 Å, and lies 0.6 Å off the site, and one O atom has moved 0.8 Å towards the defect's site.", "These energies put the crystal 1 meV per atom above its competing phases of other formulas, which is within the functional's error, so it is taken as level with them, which narrows the chemical potentials' range or fixes them.", "At a charge of −2 the defect can capture a hole from the valence-band top, which frees 3.18 eV. The atoms then move, by 1.4 amu^½ Å in mass-weighted distance, and give 0.79 eV to phonons, so the emission peaks at 2.39 eV. Of that relaxation, 0.25 eV is the correction for the cell's size, mostly for the ions' polarisation beyond it. The motion and its forces are only those within the cell. By the forces that set off that motion, the phonons' mean energy is 73 meV. That makes the band 0.57 eV wide at half its height in the cold, and 0.60 eV at 300 K. The classical barrier to capture and the Huang–Rhys factor are too sensitive to the small forces that were left on the initial structure to be given. Any error in HSE06's gap passes into these energies. This capture is at the level (−1/−2), 3.18 eV above the valence-band top and 1.10 eV below the conduction-band bottom. That isn't among the levels above, since the state at a charge of −1 misses being stable by 0.16 eV where it comes nearest. In that state, with one unpaired electron and 60% of the atoms' spin on one C, it has 2 Ti at 1.90 to 1.94 Å, where O had 2 Ti at 1.82 to 1.89 Å. Stiff modes rule the phonons' mean energy, so a Huang–Rhys factor made from it would be a lower bound. The hole is taken from its band's edge, though by this method it first traps itself in this crystal, by 0.63 eV, which would lower the zero-phonon line by as much. In our tests in GaN, this method's emission peaks were 0.15 to 0.9 eV too low.", "The levels on the other sites are only for information, and are from r²SCAN's energies in the first supercell, counted from HSE06's valence-band top. On O8 it costs 0.72 eV more in mid-gap, and has (+4/−2) at 3.08 eV. On O9 it costs 0.69 eV more in mid-gap, and has (+4/+2) at 2.97 eV; (+2/−2) at 3.21 eV.", "These numbers aren't settled, and are only for information. In mid-gap the formation energy came out at −0.65 eV.", "With the Fermi level at the valence-band top, the formation energy is −5.61 eV at a charge of +3. By these runs that charge is never stable.", "O₂ is taken as no richer than at 1000 K and 1 bar, and all else is at 0 K. With the Fermi level less than 2.30 eV above the valence-band top its energy is below zero, so it would form until it had pushed the Fermi level back.", "No charge more positive than +4 was calculated, though it may reach one, so a level may be missing, and the formation energy too high. At a charge of +4 it has moved so far that it is really an interstitial beside a vacancy. Only the nearest neighbours are listed, so longer bonds may be left out. An element's sites are numbered in the order in which the structure lists them. In such a compound of Ti, HSE06's gap may be too wide as well as too narrow, and the levels' depths err with it. The edges' error also passes into the formation energies of charged states, and of those with a shallow or localised carrier."]}, "run_times": {"this_property": ["Our DFT code, r²SCAN single point, 10 runs: from 27 s (68 atoms, 12 k-points) to 4.8 min (136 atoms, 1 k-point, spin-polarised, charged cell) on 4 vCPUs (Intel Xeon), summing to 25 min.", "Our DFT code, HSE06 single point with band energies (68 atoms, 8 k-points, bands at 4 k-points): 9.8 min on 32 vCPUs (Intel Xeon).", "Our DFT code, r²SCAN single point with band energies, 2 runs (68 atoms, 24 k-points): 56 s (bands at 4 k-points) and 91 s (bands at 12 k-points) on 4 vCPUs.", "Our DFT code, r²SCAN DFPT Γ-point phonons, permittivity and Born charges with their ground state (68 atoms, 12 k-points, further k-points of its own for the field's response): 8.8 min on 16 vCPUs (AMD EPYC).", "pydefect, finite-size charge corrections, 155 runs: 2 to 12 s each on 4 vCPUs (AMD EPYC), summing to 8.4 min.", "Its runs, timed or not, include those on the perfect crystal, and any on an element, but not those behind its hull of competing phases."]}}